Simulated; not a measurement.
{"material": "amorphous Ta₀.₈Sc₀.₂O₁.₉₇N₀.₂₂ on 4H-SiC", "family": "amorphous insulators on GaN and silicon carbide", "design": {"channel": "4H-SiC", "host": "Ta", "guest": "Sc", "share": 0.2, "nitrogen": 0.1}, "what": "one cell of amorphous Ta₀.₈Sc₀.₂O₁.₉₇N₀.₂₂", "formula": "Sc6Ta25N7O61", "method": "Quenched from the melt with the learned potential PET-MAD, which also gave the vibrations, and relaxed with its cell in r²SCAN (our DFT code). The gap with vibrations is from one snapshot, so its difference from the gap at rest is noisy. A gap is at Γ. It passes over one filled level for every 20 anions, and up to as many empty ones that are spread over fewer than ten atoms. The optical permittivity is from r²SCAN in VASP.", "check_against_measurements": {"summary": "Barriers for holes were compared with 18 photoemission values from three groups, mostly of simple oxides on GaN. A change of insulator within one group's values was 0.63 eV off, against 1.03 eV for predicting no change, but among the metal oxides alone it was hardly better than predicting no change. Barriers for electrons failed the same check (1.6 eV off, no better than no change), and oxynitrides, the interface's own dipole and the other properties are unchecked.", "properties": {"barrier for holes": {"bar": "missed, with an error in a change of 0.63 eV, where 0.5 was allowed and predicting no change gives 1.03", "least_change_taken_as_resolved": "0.65 eV"}}, "failed": {"barrier for electrons": "an error in a change of 1.63 eV, against a bar of 0.50 and 1.60 for predicting no change"}}, "known_limit": "Against 12 measured cases on GaN and SiC, ten of this method's conduction edges were within about 0.8 eV, as often high as low. MgO's was about 3 eV too low, and that of an oxide of Al and Ti 1.5 eV too high. So a change in the barrier for electrons between insulators was no better than predicting none.", "caveats": ["By our own rule, a cell is partly crystallised if its cations' strongest Bragg peak is over half a perfect crystal's. Glassy ones have 0.15 to 0.4 of it, and some lie between.", "The hybrid's gaps of these glasses can miss those of real films by about 2 eV either way. Silica's is 9.9 eV against a measured 8.9 (Afanas'ev and Stesmans, 2000), and MgO's barriers on GaN are 2.3 eV for holes and 0.1 for electrons, against a measured 1.2 and 2.8 (Supardan and colleagues, 2019)."], "quench_ps": 14.4, "partly_crystallised": false, "density_g_cm3": 6.802, "optical_permittivity_zz": 4.329, "gap_ev": {"r2scan": 3.422, "hse06": 4.343, "dielectric_dependent_pbe0": 4.939, "dielectric_dependent_pbe0_with_vibrations": 4.937}, "cations": {"Sc": {"anions_around": 5.667, "median_bond_angstrom": 2.107}, "Ta": {"anions_around": 5.72, "median_bond_angstrom": 1.982}}, "largest_force_left_ev_angstrom": 0.042, "structure_from_learned_potential": {"lattice_angstrom": [[11.354, 0.0, 0.0], [0.0, 11.354, 0.0], [0.0, 0.0, 11.354]], "sites_fractional": [["Sc", 0.2401, 0.0778, 0.8556], ["O", 0.8964, 0.1931, 0.7793], ["N", 0.4853, 0.2148, 0.439], ["O", 0.0577, 0.3617, 0.8064], ["Ta", 0.0717, 0.806, 0.1308], ["Ta", 0.9672, 0.2578, 0.9174], ["Ta", 0.7162, 0.0812, 0.027], ["Ta", 0.9509, 0.7076, 0.6121], ["O", 0.1318, 0.1834, 0.2318], ["O", 0.9751, 0.8206, 0.2841], ["O", 0.7108, 0.9381, 0.1188], ["Ta", 0.7701, 0.2312, 0.673], ["O", 0.7498, 0.9237, 0.3689], ["O", 0.5825, 0.7382, 0.2872], ["O", 0.6245, 0.7346, 0.0195], ["Ta", 0.5044, 0.3568, 0.5403], ["Ta", 0.5987, 0.9032, 0.297], ["N", 0.6232, 0.0913, 0.8907], ["Sc", 0.4935, 0.6869, 0.1329], ["O", 0.6257, 0.5176, 0.8666], ["O", 0.0275, 0.345, 0.0642], ["O", 0.2409, 0.1652, 0.4562], ["O", 0.3218, 0.6216, 0.1842], ["O", 0.4558, 0.8817, 0.1544], ["O", 0.4711, 0.6475, 0.7494], ["Sc", 0.5996, 0.5738, 0.3829], ["O", 0.7955, 0.7229, 0.1899], ["O", 0.2609, 0.428, 0.1075], ["Ta", 0.7768, 0.7786, 0.033], ["Ta", 0.18, 0.871, 0.6116], ["Sc", 0.7857, 0.5304, 0.8168], ["O", 0.3329, 0.0512, 0.2884], ["O", 0.8134, 0.2303, 0.5205], ["O", 0.1738, 0.9923, 0.7165], ["Ta", 0.3235, 0.9799, 0.1213], ["Ta", 0.9082, 0.8969, 0.4229], ["O", 0.5199, 0.5312, 0.2275], ["Ta", 0.5561, 0.0588, 0.7256], ["O", 0.1921, 0.7348, 0.038], ["N", 0.2806, 0.4999, 0.855], ["Ta", 0.0947, 0.4699, 0.4609], ["O", 0.6914, 0.3079, 0.2951], ["O", 0.9958, 0.5526, 0.5897], ["O", 0.4247, 0.6006, 0.9842], ["O", 0.422, 0.0835, 0.835], ["Ta", 0.2511, 0.5743, 0.0143], ["Ta", 0.3919, 0.0722, 0.4552], ["O", 0.0466, 0.6027, 0.3736], ["O", 0.4699, 0.3435, 0.9194], ["N", 0.5882, 0.8785, 0.7054], ["O", 0.7735, 0.5464, 0.3736], ["O", 0.729, 0.0509, 0.6934], ["Ta", 0.2081, 0.3866, 0.7511], ["O", 0.1691, 0.9359, 0.2032], ["O", 0.862, 0.1568, 0.0116], ["Ta", 0.761, 0.8694, 0.7279], ["Ta", 0.4844, 0.1887, 0.9656], ["O", 0.0819, 0.7585, 0.7043], ["O", 0.9542, 0.8586, 0.0398], ["O", 0.2219, 0.4479, 0.3508], ["O", 0.5898, 0.2204, 0.663], ["N", 0.8139, 0.7036, 0.7182], ["O", 0.9867, 0.3608, 0.4215], ["O", 0.5587, 0.6786, 0.5191], ["O", 0.2353, 0.9503, 0.4698], ["O", 0.4174, 0.3157, 0.2234], ["Ta", 0.1602, 0.0719, 0.3455], ["O", 0.0129, 0.6482, 0.1535], ["Ta", 0.5563, 0.2302, 0.2612], ["Sc", 0.8078, 0.371, 0.4077], ["O", 0.7841, 0.8908, 0.8898], ["Ta", 0.4649, 0.5001, 0.8418], ["N", 0.6079, 0.1941, 0.0926], ["Ta", 0.8979, 0.6385, 0.2967], ["O", 0.1095, 0.1703, 0.9485], ["O", 0.4249, 0.0438, 0.6156], ["O", 0.8655, 0.7252, 0.4535], ["Ta", 0.9506, 0.5031, 0.0517], ["O", 0.002, 0.0335, 0.3956], ["O", 0.3247, 0.7888, 0.6178], ["Ta", 0.4864, 0.7581, 0.6365], ["O", 0.8658, 0.4088, 0.9335], ["O", 0.4392, 0.4642, 0.4257], ["O", 0.7753, 0.3892, 0.7103], ["N", 0.3484, 0.141, 0.0571], ["O", 0.847, 0.6306, 0.9734], ["O", 0.2678, 0.2408, 0.7768], ["O", 0.89, 0.4839, 0.2065], ["Sc", 0.187, 0.2617, 0.0907], ["O", 0.8695, 0.8992, 0.597], ["O", 0.4421, 0.4161, 0.6852], ["Ta", 0.3588, 0.4711, 0.2579], ["O", 0.5719, 0.0671, 0.2711], ["O", 0.0522, 0.8247, 0.5051], ["O", 0.4946, 0.9255, 0.4246], ["O", 0.6483, 0.4178, 0.5076], ["O", 0.1987, 0.4279, 0.5896], ["O", 0.0896, 0.5443, 0.9725], ["O", 0.2593, 0.9432, 0.9771]]}, "structure_after_r2scan": {"lattice_angstrom": [[11.456, -0.016, 0.34], [-0.016, 11.144, 0.111], [0.34, 0.111, 11.23]], "sites_fractional": [["Sc", 0.2334, 0.0726, 0.8657], ["O", 0.8933, 0.202, 0.7708], ["N", 0.4868, 0.207, 0.4306], ["O", 0.0712, 0.364, 0.8045], ["Ta", 0.0737, 0.8338, 0.121], ["Ta", 0.964, 0.2647, 0.9067], ["Ta", 0.7129, 0.0715, 0.0024], ["Ta", 0.9562, 0.7083, 0.6242], ["O", 0.1434, 0.1785, 0.2332], ["O", 0.9746, 0.8303, 0.2865], ["O", 0.7063, 0.945, 0.1375], ["Ta", 0.7629, 0.2363, 0.6729], ["O", 0.7665, 0.9295, 0.3969], ["O", 0.5547, 0.7547, 0.2797], ["O", 0.6366, 0.7474, 0.0268], ["Ta", 0.501, 0.3466, 0.5338], ["Ta", 0.6444, 0.8902, 0.2968], ["N", 0.6285, 0.1238, 0.8691], ["Sc", 0.4859, 0.6998, 0.1177], ["O", 0.6138, 0.5246, 0.8847], ["O", 0.0131, 0.3402, 0.0636], ["O", 0.2503, 0.1753, 0.4619], ["O", 0.3224, 0.616, 0.1808], ["O", 0.4161, 0.875, 0.099], ["O", 0.487, 0.6407, 0.7205], ["Sc", 0.5972, 0.569, 0.3703], ["O", 0.7753, 0.7493, 0.2225], ["O", 0.264, 0.4198, 0.1071], ["Ta", 0.7887, 0.7799, 0.0525], ["Ta", 0.1938, 0.8568, 0.6168], ["Sc", 0.7721, 0.5334, 0.8272], ["O", 0.3411, 0.0505, 0.2828], ["O", 0.8112, 0.2443, 0.5178], ["O", 0.1896, 0.9732, 0.7271], ["Ta", 0.3017, 0.9852, 0.1255], ["Ta", 0.9259, 0.9028, 0.4361], ["O", 0.5232, 0.5387, 0.2129], ["Ta", 0.552, 0.0567, 0.7197], ["O", 0.1863, 0.7289, 0.0496], ["N", 0.2835, 0.4961, 0.8567], ["Ta", 0.0942, 0.4665, 0.4591], ["O", 0.6983, 0.2941, 0.2748], ["O", 0.9934, 0.5509, 0.5895], ["O", 0.4172, 0.6174, 0.9682], ["O", 0.4257, 0.0608, 0.8442], ["Ta", 0.2526, 0.5724, 0.0185], ["Ta", 0.4184, 0.0408, 0.4427], ["O", 0.0506, 0.6019, 0.363], ["O", 0.4708, 0.3419, 0.9117], ["N", 0.5927, 0.875, 0.7085], ["O", 0.7732, 0.5535, 0.3729], ["O", 0.7283, 0.0505, 0.6817], ["Ta", 0.2265, 0.383, 0.7443], ["O", 0.1673, 0.9262, 0.2341], ["O", 0.8419, 0.167, 0.0072], ["Ta", 0.7602, 0.8757, 0.7388], ["Ta", 0.4777, 0.1857, 0.9617], ["O", 0.0901, 0.7444, 0.7111], ["O", 0.9409, 0.8811, 0.0451], ["O", 0.2254, 0.4447, 0.3481], ["O", 0.5851, 0.2213, 0.6483], ["N", 0.8162, 0.7091, 0.7372], ["O", 0.9891, 0.3578, 0.4178], ["O", 0.5937, 0.6801, 0.5063], ["O", 0.2593, 0.9503, 0.4732], ["O", 0.4366, 0.3128, 0.2099], ["Ta", 0.1741, 0.0821, 0.3643], ["O", 0.9831, 0.672, 0.1401], ["Ta", 0.5609, 0.2164, 0.2581], ["Sc", 0.812, 0.372, 0.384], ["O", 0.7687, 0.9144, 0.9065], ["Ta", 0.4633, 0.51, 0.8308], ["N", 0.5831, 0.1525, 0.0927], ["Ta", 0.9052, 0.6469, 0.3042], ["O", 0.0938, 0.167, 0.9423], ["O", 0.4288, 0.0472, 0.6123], ["O", 0.8782, 0.7255, 0.4663], ["Ta", 0.9485, 0.5067, 0.0545], ["O", 0.0142, 0.0446, 0.4222], ["O", 0.3355, 0.7732, 0.6111], ["Ta", 0.5038, 0.7689, 0.608], ["O", 0.8684, 0.4172, 0.9303], ["O", 0.439, 0.4617, 0.4169], ["O", 0.7533, 0.3942, 0.7176], ["N", 0.3223, 0.1387, 0.0372], ["O", 0.8386, 0.6307, 0.9836], ["O", 0.2707, 0.2297, 0.7795], ["O", 0.8999, 0.4826, 0.2184], ["Sc", 0.1727, 0.2614, 0.0827], ["O", 0.8852, 0.8977, 0.6152], ["O", 0.4248, 0.4096, 0.6792], ["Ta", 0.3669, 0.4649, 0.2528], ["O", 0.5604, 0.0399, 0.302], ["O", 0.0668, 0.8229, 0.5099], ["O", 0.5143, 0.8968, 0.4606], ["O", 0.6418, 0.4135, 0.4891], ["O", 0.1962, 0.4267, 0.5855], ["O", 0.0917, 0.5426, 0.9804], ["O", 0.1805, 0.9487, 0.0144]]}, "run_times": ["r²SCAN and HSE06 on the channel's crystal in our DFT code (8 atoms): 8 s on 16 vCPUs (Intel Xeon).", "melt, quench and vibrations of the glass with PET-MAD, 6 runs (99 atoms): 688 to 2,111 s each on 4 vCPUs (AMD EPYC, Intel Xeon).", "r²SCAN relaxation of the glass in our DFT code, 6 runs (99 atoms): 263 to 852 s each on 16 vCPUs (Intel Xeon).", "levels of the glass in our DFT code, once with HSE06 and twice with dielectric-dependent PBE0, 6 runs (99 atoms): 327 to 573 s each on 16 vCPUs (Intel Xeon).", "melt and quench of the insulator on the channel with PET-MAD, 10 runs (275 atoms): 857 to 1,807 s each on 16 vCPUs (AMD EPYC, Intel Xeon).", "r²SCAN relaxation of the stack in our DFT code, 10 runs (371 atoms): 196 to 409 s each on 16 vCPUs (Intel Xeon)."]}